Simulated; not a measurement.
{"formula": "Li3TlMg4F12", "space_group": "Im-3", "property": "effective masses", "method": {"name": "r²SCAN without spin–orbit coupling or phonons, as the bare bands' conductivity masses, averaged over each edge's carriers at 300 K", "program": "The DFT code and BoltzTraP2 26.3.1"}, "notes": ["The distance to the next band is the least at one k-point, among the states within 0.1 eV of the edge.", "Spin–orbit coupling on its heavy atoms can change the masses markedly.", "The remaining notes are on the crystal's structure and ground state.", "Without spin–orbit coupling, the gap in r²SCAN of a halide of Tl or Pb is typically about 10% too narrow.", "With spin–orbit coupling a gap in r²SCAN is usually too narrow, so it needn't be nearer the real one than the gap without."], "caution": "Some of these results are doubtful; see the notes after them.", "values": {"electron_mass_mₑ": 1.4, "electron_density_of_states_mass_mₑ": 4.3, "effective_density_of_conduction_states_at_300_K_per_cm3": 2.3e+20, "conduction_bottom_at": "N", "distance_to_the_next_conduction_band_eV": 0.69, "hole_mass_mₑ": 3.5, "hole_density_of_states_mass_mₑ": 4.9, "effective_density_of_valence_states_at_300_K_per_cm3": 2.7e+20, "valence_top_at": "P", "distance_to_the_next_valence_band_eV": 2.53}, "structure": {"cell": {"a": 7.569}, "sites": [["Li", "6b", 0, 0.5, 0.5], ["Tl", "2a", 0, 0, 0], ["Mg", "8c", 0.25, 0.25, 0.25], ["F", "24g", 0, 0.1872, 0.3132]], "relaxed_in": "r²SCAN", "starting_structure": "a calculated one from the Alexandria database"}, "ground_state": {"method": "r²SCAN", "program": "dft", "energy_above_hull_meV_per_atom": 55, "magnetic_order": "none"}, "notes_on_the_results": {"on_the_method": {"known_error": "We have no test on bands as narrow as its holes', whose masses depend strongly on the functional, and whose real carriers often hop as small polarons."}}, "run_times": {"this_property": ["r²SCAN single point with band energies (20 atoms, 4×4×4 k-mesh, bands at 23 k-points): 12 s on 4 vCPUs (Intel Xeon).", "r²SCAN single point with band energies, 4 runs (20 atoms, 4×4×4 k-mesh): from 8 s (bands at 244 k-points) to 24 s (bands at 320 k-points) on 16 vCPUs (Intel Xeon), summing to 61 s.", "BoltzTraP2, band interpolation and Boltzmann transport (20 atoms, 3 bands, 361 irreducible k-points): 4 s on 4 vCPUs (AMD EPYC).", "Together these used 17 vCPU-minutes."]}}